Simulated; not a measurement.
{"material": "Ca(111) on Ta₂Si(101) (CuAl₂ structure)", "family": "metal films on silicides and a germanide", "design": {"metal": "Ca(111)", "substrate": "Ta2Si(101)"}, "interface": "Ca(111) on Ta₂Si(101) (CuAl₂ structure)", "metal_structure": "fcc", "model": "A clean film on a clean face, at 0 K. It is strained to a common cell with at least six of its atoms to a layer, and never to a smaller one or a multiple of that, even where the two lattices match, so it usually meets the face at many different sites. The work of adhesion is the work to part them, or twice the metal's surface energy if that is less. The contact angle follows from it by the Young–Dupré equation.", "method": "r²SCAN+rVV10 with PAW at 450 eV, in the DFT code. The learned potential PET-MAD searched for the face's reconstruction and the film's placing, and DFT relaxed the lowest that it found, with the ceramic's lower half held and the film's outer layers rigid. There is no dipole correction. Each material's crystal and surface energy, and an insulator's band edges, were calculated once beforehand, and aren't among this design's timed runs.", "check_against_measurements": {"summary": "No measurement of wetting was found for these crystals, so the values are unchecked. On insulating oxides and halides, the same method's changes were 0.73 J/m² off, against 0.84 for predicting none.", "properties": {}}, "caution": "Some of these results are doubtful; see the notes after them.", "work_of_adhesion_J_per_m2": 1.12, "work_to_part_J_per_m2": 2.08, "work_to_part_before_sides_relax_J_per_m2": 2.42, "work_to_part_by_PET_MAD_J_per_m2": 1.74, "given_back_as_sides_relax_J_per_m2": {"film": 0.28, "ceramic": 0.05}, "contact_angle_degrees": 0, "metal_surface_energy_J_per_m2": 0.56, "ceramic_surface_energy_mean_of_both_faces_J_per_m2": 3.06, "first_layer_above_highest_ceramic_atom_angstrom": 2.35, "first_layer_to_nearest_ceramic_atom": {"Ca–Ta": {"least_angstrom": 3.01, "mean_angstrom": 3.22, "film_atoms": 9, "film_atoms_near_the_least": 8, "near_means_within_angstrom": 0.35}, "Ca–Si": {"least_angstrom": 2.78, "mean_angstrom": 3.0, "film_atoms": 9, "film_atoms_near_the_least": 8, "near_means_within_angstrom": 0.35}}, "in_the_top_angstrom_of_a_cell_of_the_bare_face": "1 Si and 2 Ta", "area_angstrom2": 122.4, "film_principal_strains": [0.0549, -0.0331], "angle_as_laid_between_film_shortest_in_plane_bond_and_face_shortest_repeat_degrees": 8.2, "k_mesh": [3, 2, 1], "crystals": ["Ta₂Si is indexed in I4/mcm, with a = 6.153 Å, c = 5.041 Å, as DFT relaxed it. It started from the Materials Project's entry mp-2783, which PET-MAD relaxed first."], "structure_relaxed_by_PET_MAD": {"cell_angstrom": [[2.502, 9.734, 0.0], [-11.32, 4.867, 0.0], [0.0, 0.0, 33.215]], "elements": ["Ta", "Ta", "Ta", "Ta", "Ta", "Si", "Si", "Si", "Si", "Si", "Ta", "Ta", "Ta", "Ta", "Ta", "Ta", "Ta", "Ta", "Ta", "Ta", "Si", "Si", "Si", "Si", "Si", "Ta", "Ta", "Ta", "Ta", "Ta", "Ta", "Ta", "Ta", "Ta", "Ta", "Si", "Si", "Si", "Si", "Si", "Ta", "Ta", "Ta", "Ta", "Ta", "Ta", "Ta", "Ta", "Ta", "Ta", "Si", "Si", "Si", "Si", "Si", "Ta", "Ta", "Ta", "Ta", "Ta", "Ta", "Ta", "Ta", "Ta", "Ta", "Si", "Si", "Si", "Si", "Si", "Ta", "Ta", "Ta", "Ta", "Ta", "Ta", "Ta", "Ta", "Ta", "Ta", "Si", "Si", "Si", "Si", "Si", "Ta", "Ta", "Ta", "Ta", "Ta", "Ca", "Ca", "Ca", "Ca", "Ca", "Ca", "Ca", "Ca", "Ca", "Ca", "Ca", "Ca", "Ca", "Ca", "Ca", "Ca", "Ca", "Ca", "Ca", "Ca", "Ca", "Ca", "Ca", "Ca", "Ca", "Ca", "Ca", "Ca", "Ca", "Ca", "Ca", "Ca", "Ca", "Ca", "Ca", "Ca"], "positions_angstrom": [[-7.037, 8.052, 5.583], [-8.3, 12.919, 5.583], [-0.745, 3.185, 5.583], [-2.009, 8.052, 5.583], [-5.773, 3.185, 5.583], [-4.469, 7.324, 5.5], [-5.733, 12.191, 5.5], [-9.498, 7.324, 5.5], [0.559, 7.324, 5.5], [-3.206, 2.457, 5.5], [-3.141, 5.078, 6.112], [-4.404, 9.945, 6.112], [-8.169, 5.078, 6.112], [-9.432, 9.945, 6.112], [0.624, 9.945, 6.112], [-5.733, 5.706, 7.254], [-6.996, 10.573, 7.254], [-10.761, 5.706, 7.254], [-0.705, 5.706, 7.254], [-1.968, 10.573, 7.254], [-5.654, 8.31, 7.668], [-6.917, 13.177, 7.668], [0.638, 3.444, 7.668], [-0.626, 8.31, 7.668], [-4.39, 3.444, 7.668], [-3.166, 7.62, 7.96], [-4.429, 12.487, 7.96], [-8.194, 7.62, 7.96], [1.862, 7.62, 7.96], [-1.903, 2.754, 7.96], [-3.175, 5.107, 9.278], [-4.438, 9.974, 9.278], [-8.203, 5.107, 9.278], [-9.466, 9.974, 9.278], [0.59, 9.974, 9.278], [-6.957, 9.272, 9.57], [-8.22, 14.139, 9.57], [-0.665, 4.405, 9.57], [-1.928, 9.272, 9.57], [-5.693, 4.405, 9.57], [-5.664, 7.001, 9.935], [-6.927, 11.867, 9.935], [-10.692, 7.001, 9.935], [-0.636, 7.001, 9.935], [-4.4, 2.134, 9.935], [-3.228, 7.623, 11.18], [-4.485, 12.481, 11.189], [-8.252, 7.617, 11.179], [1.811, 7.616, 11.176], [-1.967, 2.759, 11.182], [-1.906, 5.356, 11.559], [-3.167, 10.225, 11.571], [-6.926, 5.356, 11.558], [-8.191, 10.216, 11.565], [-0.643, 0.499, 11.545], [-5.687, 9.501, 11.901], [-9.444, 4.638, 11.891], [0.61, 4.638, 11.895], [-0.657, 9.523, 11.892], [-4.421, 4.646, 11.9], [-5.678, 7.029, 13.179], [-6.927, 11.877, 13.177], [-10.708, 7.018, 13.155], [-0.645, 7.026, 13.131], [-4.415, 2.161, 13.188], [-3.189, 6.339, 13.465], [-4.465, 11.168, 13.489], [-8.215, 6.319, 13.451], [-9.467, 11.177, 13.459], [-1.929, 1.471, 13.481], [-3.086, 8.943, 13.893], [-6.847, 4.057, 13.859], [-8.128, 8.928, 13.89], [1.922, 8.946, 13.816], [-1.835, 4.082, 13.883], [-5.735, 9.537, 15.151], [-9.486, 4.604, 14.95], [0.572, 4.655, 15.057], [-0.659, 9.552, 15.101], [-4.436, 4.698, 15.051], [-4.35, 7.297, 15.584], [-5.549, 12.193, 15.612], [-9.36, 7.195, 15.526], [0.724, 7.286, 15.42], [-3.08, 2.472, 15.617], [-1.746, 6.704, 15.554], [-3.018, 11.333, 15.594], [-6.811, 6.466, 15.593], [-8.034, 11.437, 15.606], [-0.514, 1.721, 15.611], [-7.008, 14.991, 18.019], [-3.567, 20.734, 18.251], [-3.128, 16.859, 18.34], [-11.239, 15.768, 18.188], [-7.645, 22.074, 18.151], [-6.401, 18.669, 17.719], [-14.789, 18.286, 17.774], [-11.602, 23.506, 17.693], [-10.767, 19.162, 17.616], [-5.607, 16.76, 21.308], [-5.238, 13.054, 21.379], [-2.289, 18.909, 21.422], [-9.346, 18.282, 21.17], [-9.067, 14.529, 21.341], [-6.036, 20.51, 21.332], [-13.098, 19.913, 21.306], [-12.91, 16.198, 21.375], [-9.918, 22.13, 21.215], [-4.499, 18.864, 24.511], [-4.075, 15.079, 24.511], [-3.651, 11.293, 24.511], [-8.272, 20.486, 24.511], [-7.848, 16.701, 24.511], [-7.424, 12.916, 24.511], [-12.045, 22.108, 24.511], [-11.621, 18.323, 24.511], [-11.197, 14.538, 24.511], [-6.449, 14.898, 27.715], [-3.523, 20.847, 27.715], [-3.1, 17.061, 27.715], [-10.222, 16.521, 27.715], [-7.297, 22.469, 27.715], [-6.873, 18.684, 27.715], [-13.995, 18.143, 27.715], [-11.07, 24.091, 27.715], [-10.646, 20.306, 27.715]]}, "structure_relaxed_by_DFT": {"cell_angstrom": [[2.502, 9.734, 0.0], [-11.32, 4.867, 0.0], [0.0, 0.0, 33.215]], "elements": ["Ta", "Ta", "Ta", "Ta", "Ta", "Si", "Si", "Si", "Si", "Si", "Ta", "Ta", "Ta", "Ta", "Ta", "Ta", "Ta", "Ta", "Ta", "Ta", "Si", "Si", "Si", "Si", "Si", "Ta", "Ta", "Ta", "Ta", "Ta", "Ta", "Ta", "Ta", "Ta", "Ta", "Si", "Si", "Si", "Si", "Si", "Ta", "Ta", "Ta", "Ta", "Ta", "Ta", "Ta", "Ta", "Ta", "Ta", "Si", "Si", "Si", "Si", "Si", "Ta", "Ta", "Ta", "Ta", "Ta", "Ta", "Ta", "Ta", "Ta", "Ta", "Si", "Si", "Si", "Si", "Si", "Ta", "Ta", "Ta", "Ta", "Ta", "Ta", "Ta", "Ta", "Ta", "Ta", "Si", "Si", "Si", "Si", "Si", "Ta", "Ta", "Ta", "Ta", "Ta", "Ca", "Ca", "Ca", "Ca", "Ca", "Ca", "Ca", "Ca", "Ca", "Ca", "Ca", "Ca", "Ca", "Ca", "Ca", "Ca", "Ca", "Ca", "Ca", "Ca", "Ca", "Ca", "Ca", "Ca", "Ca", "Ca", "Ca", "Ca", "Ca", "Ca", "Ca", "Ca", "Ca", "Ca", "Ca", "Ca"], "positions_angstrom": [[-7.037, 8.052, 5.583], [-8.3, 12.919, 5.583], [-0.745, 3.185, 5.583], [-2.009, 8.052, 5.583], [-5.773, 3.185, 5.583], [-4.469, 7.324, 5.5], [-5.733, 12.191, 5.5], [-9.498, 7.324, 5.5], [0.559, 7.324, 5.5], [-3.206, 2.457, 5.5], [-3.141, 5.078, 6.112], [-4.404, 9.945, 6.112], [-8.169, 5.078, 6.112], [-9.432, 9.945, 6.112], [0.624, 9.945, 6.112], [-5.733, 5.706, 7.254], [-6.996, 10.573, 7.254], [-10.761, 5.706, 7.254], [-0.705, 5.706, 7.254], [-1.968, 10.573, 7.254], [-5.654, 8.31, 7.668], [-6.917, 13.177, 7.668], [0.638, 3.444, 7.668], [-0.626, 8.31, 7.668], [-4.39, 3.444, 7.668], [-3.166, 7.62, 7.96], [-4.429, 12.487, 7.96], [-8.194, 7.62, 7.96], [1.862, 7.62, 7.96], [-1.903, 2.754, 7.96], [-3.175, 5.107, 9.278], [-4.438, 9.974, 9.278], [-8.203, 5.107, 9.278], [-9.466, 9.974, 9.278], [0.59, 9.974, 9.278], [-6.957, 9.272, 9.57], [-8.22, 14.139, 9.57], [-0.665, 4.405, 9.57], [-1.928, 9.272, 9.57], [-5.693, 4.405, 9.57], [-5.664, 7.001, 9.935], [-6.927, 11.867, 9.935], [-10.692, 7.001, 9.935], [-0.636, 7.001, 9.935], [-4.4, 2.134, 9.935], [-3.197, 7.625, 11.199], [-4.457, 12.49, 11.211], [-8.223, 7.626, 11.199], [1.838, 7.622, 11.195], [-1.932, 2.762, 11.2], [-1.916, 5.352, 11.558], [-3.176, 10.227, 11.57], [-6.932, 5.365, 11.56], [-8.196, 10.224, 11.565], [-0.652, 0.496, 11.548], [-5.694, 9.526, 11.878], [-9.45, 4.662, 11.868], [0.604, 4.659, 11.872], [-0.667, 9.542, 11.872], [-4.43, 4.667, 11.875], [-5.707, 7.02, 13.188], [-6.96, 11.871, 13.182], [-10.742, 7.007, 13.153], [-0.679, 7.009, 13.126], [-4.449, 2.157, 13.181], [-3.214, 6.338, 13.485], [-4.486, 11.182, 13.505], [-8.238, 6.337, 13.467], [-9.498, 11.192, 13.478], [-1.953, 1.477, 13.489], [-3.136, 8.935, 13.871], [-6.881, 4.077, 13.851], [-8.159, 8.944, 13.873], [1.896, 8.957, 13.821], [-1.864, 4.089, 13.877], [-5.754, 9.569, 15.148], [-9.497, 4.658, 14.972], [0.545, 4.682, 15.059], [-0.712, 9.571, 15.074], [-4.468, 4.713, 15.059], [-4.402, 7.313, 15.583], [-5.603, 12.219, 15.592], [-9.429, 7.25, 15.501], [0.672, 7.316, 15.428], [-3.131, 2.48, 15.587], [-1.791, 6.757, 15.567], [-3.063, 11.353, 15.606], [-6.884, 6.518, 15.608], [-8.09, 11.466, 15.607], [-0.57, 1.757, 15.606], [-7.18, 15.102, 18.059], [-3.569, 20.744, 18.239], [-3.095, 16.828, 18.378], [-11.382, 15.734, 18.162], [-7.723, 22.007, 18.174], [-6.305, 18.675, 17.694], [-15.034, 18.403, 17.686], [-11.697, 23.524, 17.675], [-10.752, 19.091, 17.541], [-5.598, 16.757, 21.28], [-5.263, 13.064, 21.357], [-2.314, 18.906, 21.399], [-9.3, 18.262, 21.037], [-9.12, 14.517, 21.329], [-6.037, 20.502, 21.304], [-13.096, 19.879, 21.298], [-12.945, 16.18, 21.343], [-9.965, 22.119, 21.162], [-4.505, 18.862, 24.477], [-4.081, 15.077, 24.477], [-3.657, 11.292, 24.477], [-8.278, 20.485, 24.477], [-7.854, 16.7, 24.477], [-7.43, 12.914, 24.477], [-12.051, 22.107, 24.477], [-11.627, 18.322, 24.477], [-11.203, 14.536, 24.477], [-6.455, 14.897, 27.68], [-3.53, 20.845, 27.68], [-3.106, 17.06, 27.68], [-10.228, 16.519, 27.68], [-7.303, 22.468, 27.68], [-6.879, 18.682, 27.68], [-14.001, 18.142, 27.68], [-11.076, 24.09, 27.68], [-10.652, 20.304, 27.68]]}, "work_of_adhesion_is_capped": "The calculated work to part is larger than the metal's own work of cohesion, so the work of adhesion is the latter. The work to part is the interface's, and a margin of under about 0.1 J/m² doesn't settle which would break first.", "notes_on_the_results": {"warnings": ["The first layer's atoms have moved sideways against one another by 0.7 Å in rms, so that layer has turned or rearranged under the rest of the film, and the results are for that structure. In PET-MAD this placing takes 1.74 J/m² to part, against a median of 1.74 for all 16."]}, "run_times": ["search of a film's placings with PET-MAD (126 atoms): 118 s on 16 vCPUs (AMD EPYC).", "r²SCAN+rVV10 relaxation of a slab, 5 runs (36 to 126 atoms): 24 to 641 s each on 16 vCPUs (AMD EPYC, Intel Xeon)."]}